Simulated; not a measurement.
{"formula": "Cd3ZnTe4", "space_group": "I-42m", "property": "point defect", "of": {"defect": "Li on Zn's site"}, "method": {"name": "HSE06 supercell at one k-point, with the atoms held where r²SCAN+rVV10 left them after a search in PBEsol, and corrected for its size", "program": "VASP 6.6.1, with our DFT code for the band gap and the permittivities, and pydefect 0.10.1 for the correction", "known_error": "Only two deep acceptors' levels were checked, which were 0.06 and 0.13 eV deeper than measured."}, "notes": ["Charges from +1 to −1 were calculated, in a supercell of 48 atoms whose images lie 12.0 Å apart. There, at one mean-value k-point, away from Γ, VASP relaxed seven defect structures with PBEsol, and then, with r²SCAN+rVV10, the best at each charge that the defect held. A relaxation stops, often at its first step in the second functional, once it is predicted to gain under 4 meV more in the first or 8 meV in the second, and that gain is counted. One that runs out of steps may have up to 50 meV left. The size correction (after Kumagai and Oba) uses a static permittivity of 10.4 to 10.5 by axis.", "Only the nearest neighbours are listed, so longer bonds may be left out.", "A shallow level's depth isn't the hybrid's own, since the model takes its mass and permittivity from the study in r²SCAN.", "The remaining notes are on the crystal's structure and ground state.", "The gap in r²SCAN+rVV10 is typically 20 to 30% too narrow, by our tests.", "With spin–orbit coupling a gap in r²SCAN+rVV10 is usually too narrow, so it needn't be nearer the real one than the gap without."], "caution": "Some of these results are doubtful; see the notes after them.", "structure": {"cell": {"a": 6.409, "c": 12.79}, "sites": [["Cd", "2a", 0, 0, 0], ["Cd", "4d", 0, 0.5, 0.25], ["Zn", "2b", 0, 0, 0.5], ["Te", "8i", 0.2377, 0.2377, 0.3803]], "relaxed_in": "r²SCAN+rVV10", "starting_structure": "a calculated one from the Alexandria database"}, "values": {"host_band_gap_eV": 1.71, "stable_charges": [0, -1], "transition_levels": [{"charges": "0/-1", "above_valence_band_eV": 0.06, "below_conduction_band_eV": 1.65, "kind": "shallow acceptor"}]}, "ground_state": {"method": "r²SCAN+rVV10", "program": "our DFT code", "energy_above_hull_meV_per_atom": 4, "magnetic_order": "none"}, "notes_on_the_results": {"notes": ["VASP then ran HSE06 on three of the defect's structures and on the perfect cell, with the atoms held. Those are the states that were stable in r²SCAN or might become so, and the hybrid hasn't tested any other charge. The valence-band top is the perfect cell's highest level, moved by r²SCAN's step from its k-point to the true top, and the gap of 1.7 eV is HSE06's by our DFT code. These values leave out spin–orbit coupling, which narrows the ground state's gap by 0.27 eV.", "As the Fermi level rises through the gap, the defect's charge goes from 0 to −1. (0/−1) is shallow: no deeper state of its hole was found, and a hydrogen-like model with a calculated band mass of 0.5 free-electron masses binds it by roughly 0.062 eV. No positive state was found to be stable in the gap (though the crossing (+1/−1) lies only 0.02 eV inside the valence band).", "Counting from the valence-band top, the study from r²SCAN+rVV10's energies, in the same gap, has (0/−1) shallow, about 0.062 eV from the valence-band top by a hydrogen-like model.", "At a charge of −1, it has 4 Te at 2.68 Å, where Zn had 4 Te at 2.64 Å.", "In HSE06 some of the charge is in a band at a charge of 0, so that state is left out.", "These further numbers aren't settled. A state at a charge of 0 isn't counted, since some of the charge is in a band. If it is counted, then by HSE06's own states, at +1, 0 and −1, (0/−1) lies 0.17 eV above the valence-band top. The energy of so spread a hole depends on the cell. At its one k-point, the perfect crystal's highest filled level lies 0.11 eV below the valence-band top, and the hole gains up to 0.08 eV by exchange with itself."]}, "run_times": {"this_property": ["Our DFT code, r²SCAN single point, 2 runs (8 atoms): 5 s (32 k-points) and 12 s (147 k-points) on 4 vCPUs (Intel Xeon).", "Our DFT code, r²SCAN single point with band energies, 3 runs (8 atoms): from 6 s (32 k-points, bands at 3 k-points) to 19 s (32 k-points, bands at 39 k-points) on 4 vCPUs, summing to 40 s.", "Our DFT code, HSE06 single point (8 atoms, 75 k-points): 46 s on 16 vCPUs (Intel Xeon).", "Our DFT code, r²SCAN DFPT Γ-point phonons, permittivity and Born charges with their ground state (8 atoms, 5×5×5 k-mesh, 7×7×7 k-mesh for the density and further k-points of its own for the field's response): 4.1 min on 4 vCPUs (Intel Xeon 6975P-C).", "pydefect, finite-size charge corrections, 8 runs: 2 to 4 s each on 4 vCPUs, summing to 27 s.", "Its runs, timed or not, include those on the perfect crystal, and the semilocal search for the defect's structures."]}}